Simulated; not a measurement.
{"formula": "Cs3RbTl2F6", "space_group": "C2/m", "property": "Bader charges", "method": {"name": "r²SCAN, with Bader's analysis of the density", "program": "our DFT code", "known_error": "In our tests on over 100 crystals, our DFT code's and VASP's mean charges of an element differed by 0.01 e in the median, and by about 0.3 e at most, in perchlorates, where our DFT code's match a calculation with all the electrons."}, "notes": ["A Bader charge is not an oxidation state: in a salt it's usually smaller, and in an alloy it also counts how the atoms share the space.", "Our own script averages the atoms' charges, and gives any maximum of the density on a bond between two like atoms of a non-metal or metalloid to those atoms.", "The values leave out spin–orbit coupling.", "The remaining notes are on the crystal's structure and ground state.", "Without spin–orbit coupling, the gap in r²SCAN of a halide of Tl or Pb is typically about 10% too narrow.", "With spin–orbit coupling a gap in r²SCAN is usually too narrow, so it needn't be nearer the real one than the gap without."], "structure": {"cell": {"a": 17.868, "b": 4.099, "c": 8.204, "beta": 103.32}, "sites": [["Cs", "2a", 0, 0, 0], ["Cs", "4i", 0.3326, 0, 0.6694], ["Rb", "2c", 0, 0, 0.5], ["Tl", "4i", 0.3338, 0, 0.1673], ["F", "4i", 0.1629, 0, 0.5913], ["F", "4i", 0.1704, 0, 0.0697], ["F", "4i", 0.4946, 0, 0.2583]], "relaxed_in": "r²SCAN", "starting_structure": "a calculated one from the Alexandria database"}, "values": {"mean_charges_e": {"Cs": 0.89, "Rb": 0.89, "Tl": 0.82, "F": -0.87}, "mean_basin_volumes_Å3": {"Cs": 34.3, "Rb": 26.4, "Tl": 30.4, "F": 17.0}}, "ground_state": {"method": "r²SCAN", "program": "our DFT code", "energy_above_hull_meV_per_atom": 32, "magnetic_order": "none"}, "run_times": {"this_property": ["Our DFT code, r²SCAN single point with Bader charges (12 atoms, 135 k-points): 17 s on 4 vCPUs (AMD EPYC)."]}}